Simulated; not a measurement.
{"formula": "Zr2AuB2", "space_group": "Cmmm", "property": "orbital make-up of the electronic states", "method": {"name": "r²SCAN, with Löwdin's projections of the states", "program": "our DFT code", "known_error": "In our tests on 61 crystals, our DFT code and VASP agreed within 0.05 eV on a centre and 1 point on a share nine times in ten, but another choice of orbitals often changes a share by 10 to 60% of itself, and typically moves a centre by 0.1 eV, or by 0.3 for an early metal's d and 0.7 for a metal's p."}, "notes": ["Our DFT code projects the states on free atoms' orbitals, made orthogonal by Löwdin's method, and our own script averages over energy, so counts and shares are approximate.", "A shell's centre is the mean energy of the middle 80% of its filled states, over all its element's atoms, and its marks are the means around their 10% and 90% points. Its count includes its share of the bonds, so a formally empty shell has one too.", "Energies are from the Fermi level, and states are counted down to −12 eV, or −17 for Zr 4d and B 2p. A shell may have gaps between its marks, so its centre is a mean and needn't be a level. Weight in a distant band can pull a mark far out, and the centre too.", "Densities of states are of both spins, and are converged to about 5%, except beside narrow peaks and in dips. Those at the Fermi level are averaged over about 0.1 eV, so beside a steep edge they take in its tail.", "The rest of the states lies in shells that aren't named, such as most elements' outer s, or in no orbital, as between the atoms. Most metals' empty p shells aren't projected on, so their neighbours' counts and shares take in part of that weight.", "These states are calculated without spin–orbit coupling, which would split Au 5d."], "values": {"filled_shells": {"Zr 4d": {"electrons_per_atom": 3.0, "centre_eV": -2.59, "lower_mark_eV": -6.8, "upper_mark_eV": -0.4}, "Au 5d": {"electrons_per_atom": 9.5, "centre_eV": -4.97, "lower_mark_eV": -5.8, "upper_mark_eV": -3.5}, "B 2p": {"electrons_per_atom": 2.6, "centre_eV": -3.84, "lower_mark_eV": -8.0, "upper_mark_eV": -1.1}}, "states_at_the_fermi_level_per_eV_per_atom": 0.48, "mean_states_per_eV_per_atom_in_ranges_from_the_fermi_level": {"−1.5 to 0 eV": 0.52, "−0.3 to 0 eV": 0.49, "0 to 0.3 eV": 0.43, "0 to 1.5 eV": 0.31}, "shares_at_the_fermi_level_percent": {"Zr 4d": 66, "B 2p": 13, "Au 5d": 7, "the rest": 14}, "states_at_the_fermi_level_per_eV_per_atom_of_its_element": {"Zr 4d": 0.79, "Au 5d": 0.15, "B 2p": 0.15}}, "structure": {"cell": {"a": 3.137, "b": 13.391, "c": 3.402}, "sites": [["Zr", "4i", 0, 0.1441, 0], ["Au", "2c", 0.5, 0, 0.5], ["B", "4j", 0, 0.2767, 0.5]], "relaxed_in": "r²SCAN", "starting_structure": "a calculated one from the Open Quantum Materials Database"}, "ground_state": {"method": "r²SCAN", "program": "our DFT code", "energy_above_hull_meV_per_atom": 61, "magnetic_order": "none"}, "notes_on_the_results": {"notes": ["Within 1.5 eV of the Fermi level the density of states, per eV and atom and averaged over about 0.1 eV, is highest (0.69) at −0.85 eV. It stays above half of that from −1.63 to +0.58 eV, which reaches beyond those 1.5 eV. Within 1.5 eV of the Fermi level it is lowest (0.23) at +1.15 eV."]}, "run_times": {"this_property": ["Our DFT code, r²SCAN single point with density of states (5 atoms, 1,440 k-points, 8,379-point k-mesh for the density of states): 16 s on 16 vCPUs (AMD EPYC)."]}}